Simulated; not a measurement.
{"formula": "SeO2", "space_group": "Cc", "property": "lattice thermal conductivity", "of": {"temperature_K": 300}, "method": {"name": "harmonic phonons by finite displacements in r²SCAN+rVV10", "program": "Our DFT code for the forces and phonopy 4.13 for the interpolation, with our own scripts for the force constants and sums", "known_error": "In our tests of r²SCAN, 11 of 136 crystals with a measured structure had an imaginary mode, and in 7 crystals whose lowest mode was at 20i to 73i cm⁻¹, VASP's lay within 9 cm⁻¹ of it."}, "notes": ["Wavevectors q are in the reciprocal axes of the conventional cell. After ≡ comes the shortest equivalent one.", "The remaining notes are on the crystal's structure and ground state.", "The gap in r²SCAN+rVV10 is typically 20 to 30% too narrow, by our tests."], "caution": "Some of these results are doubtful; see the notes after them.", "values": {"conductivity_W_per_m_K": null}, "structure": {"cell": {"a": 7.86, "b": 13.473, "c": 4.002, "beta": 118.87}, "sites": [["Se", "4a", 0, 0.143, 0], ["Se", "4a", 0.0481, 0.3786, 0.2075], ["O", "4a", -0.0029, 0.255, 0.2801], ["O", "4a", 0.2513, 0.346, 0.1241], ["O", "4a", 0.3918, 0.0973, 0.2674], ["O", "4a", 0.4857, 0.4327, 0.7954]], "relaxed_in": "r²SCAN+rVV10", "starting_structure": "a calculated one from the Alexandria database"}, "ground_state": {"method": "r²SCAN+rVV10", "program": "our DFT code", "energy_above_hull_meV_per_atom": 59, "magnetic_order": "none"}, "notes_on_the_results": {"notes": ["No conductivity was calculated, since the Boltzmann equation needs every phonon to be real.", "There are imaginary modes at 1 of the 6 wavevectors that were calculated. The lowest calculated mode is 33i cm⁻¹ at the zone-boundary point q = (1, 0, 0) ≡ (0, 1, 0). It has 62% of its kinetic energy on Se and 38% on O. O moves furthest. So the crystal would distort at 0 K, unless zero-point motion prevents it. Heat can make such a structure stable, which harmonic phonons can't show.", "The remaining notes are on the crystal's structure and ground state.", "The crystal lies 59 meV per atom above another structure of this formula, a measured one (COD 9008418) in space group P4_2/mbc."]}, "run_times": {"this_property": ["Our DFT code, r²SCAN+rVV10 single point (12 atoms, 96 k-points): 11 s on 4 vCPUs (AMD EPYC).", "Our DFT code, r²SCAN+rVV10 single point, 162 runs: from 5 s (12 atoms, 96 k-points) to 40 s (24 atoms, 48 k-points) on 16 vCPUs, summing to 32 min.", "Our DFT code, r²SCAN DFPT permittivity and Born charges with their ground state (12 atoms, 54 k-points, further k-points of its own for the field's response): 12 s on 16 vCPUs (AMD EPYC).", "phonopy, phonon spectrum and thermal properties from given force constants (12 atoms): 5 s on 4 vCPUs (AMD EPYC).", "phonopy, phonon density of states from given force constants (12 atoms): 3 s on 4 vCPUs (AMD EPYC).", "Together these used 8.6 vCPU-hours."]}}